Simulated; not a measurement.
{"formula": "Sr2AgCuO4", "space_group": "P4/mmm", "property": "Seebeck coefficient against doping and temperature", "of": {"carriers": "electrons"}, "method": {"name": "Boltzmann equation at a constant relaxation time, on HSE06's bands with spin–orbit coupling, as our own script fitted them to its levels and r²SCAN's", "program": "The DFT code and BoltzTraP2 26.3.1", "known_error": "In our tests on five undoped semimetals at 300 K, it had the wrong sign in two, and missed the measured coefficients by 8 to 79 μV/K, while it gave another, Fe₂VAl, a false gap of about 1 eV. In later tests with the DFT code on ScAs and WSi₂, whose bands overlap by over 1 eV, it had the right signs, and missed their small coefficients by up to 7 μV/K. Our only test on a doped crystal whose bands overlap by over 0.1 eV in r²SCAN was Cu₃SbSe₄, which is really a semiconductor, and there it missed measured coefficients by up to 370 μV/K."}, "notes": ["Each mass is that of one parabolic band with as many electrons and the same conductivity or Seebeck coefficient. Those are of the electrons alone, and count the undoped crystal's own among them.", "While one sign of carrier conducts, the coefficient depends on how the relaxation time changes with energy, and not on its length. The second set of values has scattering in proportion to the density of states, which in doped crystals missed measurements by more, nearly always falling short, and sometimes had the wrong sign. Among undoped semimetals it had the measured sign in CoSi, NbP, NbAs, TaAs and ScAs, but on r²SCAN's bands not in Fe₂VAl.", "Doping only moves the Fermi level in the static crystal's bands, which is crude at 10²¹ per cm³. Phonon drag and polarons are left out, and whether the crystal can be so doped or so heated isn't calculated.", "The remaining notes are on the crystal's structure and ground state.", "r²SCAN binds monovalent Cu in oxides too weakly against divalent Cu and the metal, by about 0.1 eV for each Cu atom in our test against measurement. So it makes Cu₂O unstable against CuO and Cu, though the real one is stable."], "caution": "Some of these results are doubtful; see the notes after them.", "values": {"net_doping_per_cm3": [1e+18, 1e+19, 1e+20, 1e+21], "seebeck_coefficient_microvolt_per_K": {"300 K": [16, 16, 16, 14], "600 K": [29, 29, 29, 14], "900 K": [38, 38, 37, 14]}, "seebeck_coefficient_with_scattering_by_density_of_states_microvolt_per_K": {"300 K": [11, 11, 11, -22], "600 K": [13, 13, 11, -28], "900 K": [11, 11, 8, -26]}, "seebeck_coefficient_by_axis_microvolt_per_K": {"a": {"300 K": [16, 16, 17, 14], "600 K": [30, 30, 30, 15], "900 K": [39, 39, 38, 15]}, "c": {"300 K": [-19, -19, -19, -12], "600 K": [-34, -34, -33, -20], "900 K": [-42, -42, -41, -22]}}, "conductivity_over_relaxation_time_1e18_per_ohm_m_s": {"300 K": [130, 130, 130, 97], "600 K": [130, 130, 130, 100], "900 K": [130, 130, 130, 110]}, "conductivity_over_relaxation_time_by_axis_1e18_per_ohm_m_s": {"a": {"300 K": [190, 190, 190, 140], "600 K": [190, 190, 190, 150], "900 K": [200, 200, 190, 160]}, "c": {"300 K": [6.5, 6.5, 6.7, 8.6], "600 K": [6.5, 6.5, 6.7, 8.6], "900 K": [6.6, 6.6, 6.8, 8.4]}}, "undoped_seebeck_coefficient_microvolt_per_K": {"300 K": 16, "600 K": 29, "900 K": 38}, "undoped_seebeck_coefficient_with_scattering_by_density_of_states_microvolt_per_K": {"300 K": 11, "600 K": 13, "900 K": 11}, "undoped_seebeck_coefficient_by_axis_microvolt_per_K": {"a": {"300 K": 16, "600 K": 30, "900 K": 39}, "c": {"300 K": -19, "600 K": -34, "900 K": -42}}, "undoped_conductivity_over_relaxation_time_1e18_per_ohm_m_s": {"300 K": 130, "600 K": 130, "900 K": 130}, "undoped_conductivity_over_relaxation_time_by_axis_1e18_per_ohm_m_s": {"a": {"300 K": 190, "600 K": 190, "900 K": 200}, "c": {"300 K": 6.5, "600 K": 6.5, "900 K": 6.6}}, "undoped_carriers_of_each_sign_per_cm3": {"300 K": 7.9e+20, "600 K": 8.2e+20, "900 K": 8.5e+20}, "fermi_level_above_the_conduction_band_bottom_eV": {"300 K": [0.46, 0.46, 0.47, 0.59], "600 K": [0.46, 0.46, 0.48, 0.6], "900 K": [0.47, 0.47, 0.48, 0.61]}, "conductivity_mass_in_electron_masses": {"300 K": [0.43, 0.43, 0.43, 0.44], "600 K": [0.43, 0.43, 0.43, 0.45], "900 K": [0.43, 0.43, 0.44, 0.45]}, "seebeck_mass_in_electron_masses": {"300 K": [0.65, 0.65, 0.65, 0.66], "600 K": [0.66, 0.66, 0.66, 0.67], "900 K": [0.66, 0.66, 0.66, 0.67]}, "overlap_of_these_bands_eV": 0.65}, "structure": {"cell": {"a": 5.743, "c": 3.392}, "sites": [["Ag", "1a", 0, 0, 0], ["Sr", "2e", 0, 0.5, 0.5], ["Cu", "1c", 0.5, 0.5, 0], ["O", "4j", 0.2666, 0.2666, 0]], "relaxed_in": "r²SCAN", "starting_structure": "a calculated one, made by putting other elements into a structure from the Materials Project or the Crystallography Open Database and relaxing it with the learned potential PET-OMat"}, "ground_state": {"method": "r²SCAN", "program": "dft", "energy_above_hull_meV_per_atom": 11, "magnetic_order": "none"}, "notes_on_the_results": {"notes": ["The bands are r²SCAN's, corrected by a fit to HSE06's own levels at 44 k-points. Near the edges the fit misses a point that is left out of it by about 7 meV, on average.", "The bands have an overlap of 0.65 eV, against an overlap of 0.88 eV in r²SCAN with spin–orbit coupling. A narrow gap or an overlap can change much with the method, and these results with it. HSE06 was made self-consistent on a thin k-mesh, which can widen a narrow gap by about 0.05 eV.", "Within 0.3 eV of their bottom, the conduction bands have minima at M (one valley). Valleys with a barrier of under 15 meV between them count as one.", "BoltzTraP2 interpolated the bands from 699 k-points that symmetry leaves distinct, and misses further points in and around the overlap by about 1 meV.", "If the real crystal has a gap, even HSE06 may leave it too narrow or closed, since the structure was relaxed without one, which can move the bonds that set it.", "The undoped crystal's own electrons and holes change the coefficient by 10 μV/K or more up to 10²¹ per cm³ at 300 K, up to 10²¹ at 600 K and up to 10²¹ at 900 K, and the second set's often at heavier doping and lower temperature too. Those values, of which some even have their sign reversed, hang on the overlap, and on giving electrons and holes the same relaxation time.", "The undoped values hang on the overlap, and the coefficient above all on the assumption that electrons and holes have the same relaxation time.", "The values without an axis are for grains of all orientations side by side. It can conduct under 5% as well along c as it does at best, so the coefficient there is of little use, and a few carriers of the other sign can set it.", "No doping that was calculated gives the coefficient the carriers' own sign, so they have no power factor.", "The remaining notes are on the crystal's structure and ground state.", "The crystal's relaxation began in space group C2/m with 8 atoms in the primitive cell, and ended within 0.03 Å of the higher symmetry of space group P4/mmm.", "By the formula's charges, there are holes on its Cu, its Ag or its anions, which r²SCAN may spread too far. So the real crystal may have moments or a gap, as most other salts with such holes do in our calculations."]}, "run_times": {"this_property": ["r²SCAN+SOC single point with band energies, 11 runs (8 atoms, 432 k-points): from 10 s (bands at 32 k-points) to 21 s (bands at 123 k-points) on 16 vCPUs (AMD EPYC), summing to 3.0 min.", "Gaussian-process model of a hybrid's correction to the bands, 3 runs: 1 to 2 s each on 4 vCPUs (AMD EPYC), summing to 5 s.", "HSE06+SOC single point with band energies, 2 runs (8 atoms, 54 k-points, light settings): 31 s (bands at 18 k-points) and 38 s (bands at 14 k-points) on 16 vCPUs (AMD EPYC).", "BoltzTraP2, band interpolation and Boltzmann transport (8 atoms, 6 bands, 699 irreducible k-points): 25 s on 4 vCPUs (AMD EPYC).", "BoltzTraP2, band interpolation and search for valleys (8 atoms, 6 bands, 699 irreducible k-points): 21 s on 4 vCPUs (AMD EPYC).", "Together these used 70 vCPU-minutes."]}}